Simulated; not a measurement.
{"formula": "MgNiP2O7", "space_group": "C2", "property": "relaxed structure and formation energy", "method": {"name": "r²SCAN+U (U = 2.4 eV on Ni)", "program": "dft", "known_error": "On oxides and halides with a U in our tests, it missed measured formation enthalpies by 0.03 eV per atom and volumes by 1% on average. Its competing phases and elements may have used any of our builds. Put on one zero, their energies agreed within 0.13 meV per atom in nine of ten, but about one magnetic run in fifty ended in another state."}, "notes": ["A learned potential took the relaxation's first steps, and DFT finished it. No distortion of lower symmetry was looked for, except any that an order of spins or orbitals brings, so the crystal may be unstable against one.", "The hull is built from a list of measured and predicted phases of these elements, in the same method. Most of those were relaxed by a learned potential and then loosely by DFT, which in a few left the potential's cell as it was.", "The energies of the metals with a U, and of O₂, F₂ and Cl₂, each have a shift that is fitted to measured formation enthalpies.", "A label such as O1 counts that element's sites, in the structure's order.", "The formation energy is relative to hcp Mg, Ni's fitted energy, black P (measured enthalpies usually start from red P or else from white P, which lies higher) and O₂'s fitted energy.", "The relaxed crystal is itself among the listed phases, one from the Materials Project.", "Its gap is called direct or indirect in the zone of the magnetic cell, which is twice as large as the crystal's primitive cell and folds its bands.", "In our tests on oxides of divalent Mn or Ni, the gap in r²SCAN with a U was mostly too narrow, by up to 1.8 eV.", "r²SCAN+U can choose the wrong magnetic order, or give one to a crystal that really has none."], "structure": {"cell": {"a": 6.446, "b": 8.27, "c": 4.492, "beta": 103.3}, "sites": [["Mg", "2a", 0, 0, 0], ["Ni", "2a", 0, 0.3737, 0], ["P", "4c", 0.2197, 0.692, 0.407], ["O", "2b", 0, 0.7093, 0.5], ["O", "4c", 0.12, 0.1867, 0.2854], ["O", "4c", 0.2216, 0.5372, 0.2256], ["O", "4c", 0.2333, 0.8433, 0.2179]], "relaxed_in": "r²SCAN+U (U = 2.4 eV on Ni)", "before_relaxation": {"source": "a calculated one from the Materials Project", "space_group": "C2", "cell": {"a": 6.509, "b": 8.361, "c": 4.534, "beta": 103.44}, "sites": [["Mg", "2a", 0, 0, 0], ["Ni", "2a", 0, 0.374, 0], ["P", "4c", 0.2188, 0.6934, 0.4068], ["O", "2b", 0, 0.715, 0.5], ["O", "4c", 0.1204, 0.1869, 0.2859], ["O", "4c", 0.218, 0.5389, 0.2259], ["O", "4c", 0.234, 0.844, 0.2176]]}}, "values": {"formation_energy_eV_per_atom": -2.476, "energy_above_hull_meV_per_atom": 7, "band_gap_eV": 4.44, "gap_is_direct": false, "least_direct_gap_eV": 4.47, "density_g_per_cm3": 3.66, "volume_Å3_per_atom": 10.59, "magnetic_order": "antiferromagnetic", "kind_of_order_is_decided_in_this_method": true, "net_moment_μB_per_formula_unit": 0.0, "dimensions_of_bonding": 3, "is_polar": true, "nearest_neighbours_Å": {"P–O": 1.52, "Mg–O": 2.04, "Ni–O": 2.04}, "neighbours": {"Mg": "6 O (2 at 2.04, 2 at 2.05 and 2 at 2.28 Å)", "Ni": "6 O (2 at 2.04, 2 at 2.06 and 2 at 2.18 Å)", "P": "4 O (2 at 1.52, 1 at 1.53 and 1 at 1.57 Å)", "O1": "2 P at 1.57 Å (170° apart)", "O2, O3 and O4": "1 P at 1.52 to 1.53 Å, 1 Mg at 2.04 to 2.28 Å and 1 Ni at 2.04 to 2.18 Å"}, "shortest_distances_of_other_pairs_Å": {"Mg–Ni": 3.09}, "lowest_mixture_of_other_formulas": [{"formula": "Mg2P2O7", "space_group": "P2_1/c", "share_of_atoms": 0.5, "formation_energy_eV_per_atom": -2.866, "structure_is_from": "the Materials Project"}, {"formula": "Ni2P2O7", "space_group": "P2_1/c", "share_of_atoms": 0.5, "formation_energy_eV_per_atom": -2.1, "structure_is_from": "the Materials Project"}], "energy_above_that_mixture_meV_per_atom": 7}, "notes_on_the_results": {"notes": ["Through its 6 O, Mg shares edges with 3 Ni, and corners with 6 P. Through its 6 O, Ni shares edges with 3 Mg, and corners with 6 P. Through its 4 O, P shares corners with 3 Mg, 3 Ni and 1 P (P–O–P 170°).", "Another structure of this formula, one from the Materials Project in space group P-1, lies 2 meV per atom below the crystal, which counts as a tie, and its volume is about 2% larger.", "Occupations of the d shells' natural orbitals, out of 1 for each spin, with U = 2.4 eV on Ni: Ni, majority 1.00 × 5 and minority 1.00 × 3, 0.12, 0.10."]}, "run_times": {"relaxation_and_ground_state": ["r²SCAN+U single point, 10 runs: from 7 s (11 atoms, 80 k-points, light settings) to 37 s (22 atoms, 180 k-points, spin-polarised) on 4 vCPUs (AMD EPYC), summing to 2.7 min.", "r²SCAN+U single point, 3 runs (spin-polarised): from 9 s (22 atoms, 40 k-points, light settings) to 19 s (11 atoms, 360 k-points) on 16 vCPUs, summing to 38 s.", "r²SCAN+U relaxation (11 atoms, 80 k-points, spin-polarised, 6 steps): 12 s on 16 vCPUs (Intel Xeon).", "r²SCAN+U single point with band energies, 2 runs (22 atoms, 180 k-points, spin-polarised): 31 s (bands at 34 k-points) and 1.8 min (bands at 91 k-points) on 16 vCPUs (Intel Xeon).", "Together these used 61 vCPU-minutes."]}}